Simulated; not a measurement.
{"formula": "EuNiIO6", "space_group": "P312", "property": "orbital make-up of the electronic states", "method": {"name": "r²SCAN, with Löwdin's projections of the states", "program": "our DFT code", "known_error": "In our tests on 61 crystals, our DFT code and VASP agreed within 0.05 eV on a centre and 1 point on a share nine times in ten, but another choice of orbitals often changes a share by 10 to 60% of itself, and typically moves a centre by 0.1 eV, or by 0.3 for an early metal's d and 0.7 for a metal's p."}, "notes": ["Our DFT code projects the states on free atoms' orbitals, made orthogonal by Löwdin's method, and our own script averages over energy, so counts and shares are approximate.", "A shell's centre is the mean energy of the middle 80% of its filled states, over all its element's atoms, and its marks are the means around their 10% and 90% points. Its count includes its share of the bonds, so a formally empty shell has one too.", "What a shell has below the lowest energy that is counted, as in the 2s bands of N, O and F, is left out, so its count can be short.", "Energies are from the Fermi level, and states are counted down to −12 eV. A shell may have gaps between its marks, so its centre is a mean and needn't be a level. Weight in a distant band can pull a mark far out, and the centre too.", "Densities of states are of both spins, and are converged to about 5%, except beside narrow peaks and in dips. Those at the Fermi level are averaged over about 0.1 eV, so beside a steep edge they take in its tail.", "The rest of the states lies in shells that aren't named, such as most elements' outer s, or in no orbital, as between the atoms. Most metals' empty p shells aren't projected on, so their neighbours' counts and shares take in part of that weight.", "The d shell of Eu is wide enough to take in part of the neighbours' states, so its weight in the filled states and at the Fermi level can be too high.", "These states are calculated without spin–orbit coupling, which would split Eu 4f and I 5p.", "The remaining notes are on the crystal's structure and ground state.", "r²SCAN can make the volume of a compound of divalent Eu 5% too small. It also binds trivalent Eu too weakly, by about 0.6 eV for each Eu atom beyond its usual error, in our test against measurement.", "r²SCAN can give a metal moments that are too large, or that the real one lacks, and can choose the wrong order."], "caution": "The crystal's structure or ground state is in some doubt; see the notes after the results.", "values": {"filled_shells": {"Eu 5d": {"electrons_per_atom": 1.0, "centre_eV": -4.26, "lower_mark_eV": -7.7, "upper_mark_eV": -1.8}, "Eu 4f": {"electrons_per_atom": 6.3, "centre_eV": -1.08, "lower_mark_eV": -1.8, "upper_mark_eV": -0.6}, "Ni 3d": {"electrons_per_atom": 8.2, "centre_eV": -1.74, "lower_mark_eV": -4.6, "upper_mark_eV": -0.4}, "I 5p": {"electrons_per_atom": 1.4, "centre_eV": -7.26, "lower_mark_eV": -7.5, "upper_mark_eV": -5.9}, "O 2p": {"electrons_per_atom": 4.9, "centre_eV": -3.63, "lower_mark_eV": -6.8, "upper_mark_eV": -1.5}}, "states_at_the_fermi_level_per_eV_per_atom": 0.35, "mean_states_per_eV_per_atom_in_ranges_from_the_fermi_level": {"−1.5 to 0 eV": 0.94, "−0.3 to 0 eV": 0.5, "0 to 0.3 eV": 0.37, "0 to 1.5 eV": 0.074}, "shares_at_the_fermi_level_percent": {"Eu 4f": 48, "O 2p": 30, "Ni 3d": 19, "Eu 5d": 1, "the rest": 2}, "states_at_the_fermi_level_per_eV_per_atom_of_its_element": {"Eu 5d": 0.023, "Eu 4f": 1.5, "Ni 3d": 0.58, "I 5p": 0.006, "O 2p": 0.16}}, "structure": {"cell": {"a": 5.136, "c": 5.04}, "sites": [["Eu", "1a", 0, 0, 0], ["Ni", "1d", "1/3", "2/3", 0.5], ["I", "1f", "2/3", "1/3", 0.5], ["O", "6l", 0.3761, 0.0199, 0.7121]], "relaxed_in": "r²SCAN", "starting_structure": "a guess, made by putting other elements into another crystal's structure, and relaxing or resizing it with learned potentials"}, "ground_state": {"method": "r²SCAN", "program": "our DFT code", "energy_above_hull_meV_per_atom": 0, "magnetic_order": "ferromagnetic", "kind_of_order_is_decided_in_this_method": false}, "notes_on_the_results": {"notes": ["Within 1.5 eV of the Fermi level the density of states, per eV and atom and averaged over about 0.1 eV, is highest (1.68) at −0.70 eV. It stays above half of that from −0.88 to −0.43 eV. Within 1.5 eV of the Fermi level it is lowest (0.000) at +1.20 eV.", "The remaining notes are on the crystal's structure and ground state.", "Its Eu has a moment of about 6 μB, which marks it as trivalent, or nearly so. The real trivalent ion has no moment in its ground state, since its orbital moment, which is left out here, cancels its spin. r²SCAN also puts its one empty majority-spin 4f level at or just above the Fermi level, which closes any real gap or makes it far too narrow.", "The magnetic order is undecided, since the lowest states are too close to rank with confidence.", "A distortion to a lower symmetry strains the crystal by up to 0.9% and shifts atoms by up to 0.02 Å, which is averaged out in the structure that is given.", "r²SCAN puts europium's filled 4f states too high, which often closes a gap, and then makes its magnetic order unreliable. In that functional the crystal's electrons nearly fill whole bands, so the real one may well be a semiconductor."]}, "run_times": {"this_property": ["Our DFT code, r²SCAN single point with density of states (9 atoms, 448 k-points, 2,925-point k-mesh for the density of states, spin-polarised): 4.2 min on 16 vCPUs (Intel Xeon)."]}}